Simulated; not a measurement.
{"formula": "Ca3AsN", "space_group": "Pm-3m", "property": "dielectric response", "method": {"name": "r²SCAN perturbation theory, at 0 K", "program": "dft", "known_error": "In our tests against measurements, in r²SCAN, electronic permittivities of main-group and closed-shell compounds were typically 4% too high (65 crystals), and static ones from 20 to 40 were 16% off (20, mostly measured at room temperature)."}, "notes": ["In our tests on crystals that have gaps under 1.5 eV and no Pb or Bi, the electronic permittivity was up to 40% off.", "The indices and the reflectance, at normal incidence, hold well below the gap and above the vibrations, and the polarisability is by Clausius and Mossotti's relation.", "Tensors have x along a and y in the plane of a and b, and a Born tensor is that of the atom at its site's listed position, with a row for each direction of the field.", "The listed frequencies are harmonic, at Γ and transverse, with each degenerate set given once. Stability away from Γ wasn't calculated.", "The remaining notes are on the crystal's structure and ground state.", "A real form can lie above another if it is made at high pressure or temperature. DFT can also misrank two forms, as r²SCAN puts rutile above anatase, and hcp Co above bcc."], "caution": "Some of these results are doubtful; see the notes after them.", "structure": {"cell": {"a": 4.738}, "sites": [["Ca", "3c", 0, 0.5, 0.5], ["As", "1a", 0, 0, 0], ["N", "1b", 0.5, 0.5, 0.5]], "relaxed_in": "r²SCAN", "starting_structure": "a calculated one from the Materials Project"}, "values": {"static_permittivity": 31.5, "electronic_permittivity": 7.86, "ionic_permittivity": 23.7, "refractive_index": 2.8, "principal_refractive_indices": [2.803, 2.803, 2.803], "birefringence": 0.0, "reflectance_below_the_gap": 0.225, "electronic_polarisability_Å3_per_formula_unit": 17.7, "static_permittivity_tensor": [[31.5, 0, 0], [0, 31.5, 0], [0, 0, 31.5]], "electronic_permittivity_tensor": [[7.86, 0, 0], [0, 7.86, 0], [0, 0, 7.86]], "born_charges_e": [{"site": "Ca", "mean": 2.44, "tensor": [[2.46, 0, 0], [0, 2.43, 0], [0, 0, 2.43]]}, {"site": "As", "mean": -3.18}, {"site": "N", "mean": -4.13}], "infrared_active_frequencies_cm-1": [98, 265, 368], "permittivity_that_each_adds": [18.5, 0.74, 4.43], "other_optical_frequencies_cm-1": [121], "highest_polar_longitudinal_frequency_cm-1": 475}, "ground_state": {"method": "r²SCAN", "program": "dft", "energy_above_hull_meV_per_atom": 6, "magnetic_order": "none"}, "notes_on_the_results": {"notes": ["The k-mesh may be coarse for the vibrations. It wasn't refined further, since a small error in their forces would change the static permittivity by under 4%.", "The least direct gap is only 1.08 eV in r²SCAN, whose gaps are usually too narrow, so the electronic permittivity and the figures that follow from it may be too large. In our tests r²SCAN's ε∞ was 7% above measurement in GaAs, but 29% in Cu₂O, whose band edge has d states.", "Of the 23.7 that the ions add to the mean permittivity, 18.5 comes from the vibration at 98 cm⁻¹ (kinetic energy 62% As and 37% Ca) and 4.43 from that at 368 cm⁻¹ (82% N and 18% Ca). The polar vibrations' mean frequency, weighted by what each adds and taken over inverse squares, is 110 cm⁻¹.", "The lowest optical vibration's kinetic energy is 62% As and 37% Ca, and the highest one's 82% N and 18% Ca.", "The structure's symmetry forbids piezoelectricity.", "The remaining notes are on the crystal's structure and ground state.", "The crystal lies 6 meV per atom above another structure of this formula, a measured one (COD 1005009) in space group Pnma.", "At its size, the gap in r²SCAN is typically 20 to 40% too narrow, by our tests, and can be under half the real one."]}, "run_times": {"this_property": ["r²SCAN DFPT Γ-point phonons, permittivity and Born charges with their ground state (5 atoms, 256 k-points, further k-points of its own for the field's response): 37 s on 4 vCPUs (AMD EPYC)."]}}